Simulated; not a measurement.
{"formula": "FeCo3Zn2", "space_group": "Cmmm", "property": "orbital make-up of the electronic states", "method": {"name": "r²SCAN, with Löwdin's projections of the states", "program": "our DFT code", "known_error": "In our tests on 61 crystals, our DFT code and VASP agreed within 0.05 eV on a centre and 1 point on a share nine times in ten, but another choice of orbitals often changes a share by 10 to 60% of itself, and typically moves a centre by 0.1 eV, or by 0.3 for an early metal's d and 0.7 for a metal's p."}, "notes": ["Our DFT code projects the states on free atoms' orbitals, made orthogonal by Löwdin's method, and our own script averages over energy, so counts and shares are approximate.", "A shell's centre is the mean energy of the middle 80% of its filled states, over all its element's atoms, and its marks are the means around their 10% and 90% points. Its count includes its share of the bonds, so a formally empty shell has one too.", "In our tests against measurement (in arXiv:1505.05245 and arXiv:2007.11150), r²SCAN put the d states of Zn and Cd 1.6 to 3.2 eV too high.", "Energies are from the Fermi level, and states are counted down to −12 eV, or −17 for Zn 3d. A shell may have gaps between its marks, so its centre is a mean and needn't be a level. Weight in a distant band can pull a mark far out, and the centre too.", "Densities of states are of both spins, and are converged to about 5%, except beside narrow peaks and in dips. Those at the Fermi level are averaged over about 0.1 eV, so beside a steep edge they take in its tail.", "The rest of the states lies in shells that aren't named, such as most elements' outer s, or in no orbital, as between the atoms. Most metals' empty p shells aren't projected on, so their neighbours' counts and shares take in part of that weight.", "The remaining notes are on the crystal's structure and ground state.", "r²SCAN puts the magnetic metals Cr, Fe and Co too low in energy beside many of their compounds, so one that has been made can seem unstable, most of all where that element is among its competing phases.", "r²SCAN can give a metal moments that are too large, or that the real one lacks, and can choose the wrong order."], "caution": "The crystal's structure or ground state is in some doubt; see the notes after the results.", "structure": {"cell": {"a": 4.086, "b": 12.222, "c": 5.593}, "sites": [["Fe", "4i", 0, 0.1661, 0], ["Co", "4k", 0, 0, 0.242], ["Co", "8n", 0, 0.3317, 0.2394], ["Zn", "2b", 0.5, 0, 0], ["Zn", "2c", 0.5, 0, 0.5], ["Zn", "4j", 0, 0.1666, 0.5]], "relaxed_in": "r²SCAN", "starting_structure": "a calculated one from the Alexandria database"}, "values": {"filled_shells": {"Fe 3d": {"electrons_per_atom": 6.7, "centre_eV": -3.01, "lower_mark_eV": -4.8, "upper_mark_eV": -1.3}, "Co 3d": {"electrons_per_atom": 8.0, "centre_eV": -2.07, "lower_mark_eV": -4.1, "upper_mark_eV": -0.5}, "Zn 3d": {"electrons_per_atom": 9.9, "centre_eV": -7.31, "lower_mark_eV": -7.7, "upper_mark_eV": -6.6}}, "states_at_the_fermi_level_per_eV_per_atom": 0.63, "mean_states_per_eV_per_atom_in_ranges_from_the_fermi_level": {"−1.5 to 0 eV": 1.1, "−0.3 to 0 eV": 0.86, "0 to 0.3 eV": 0.61, "0 to 1.5 eV": 0.53}, "shares_at_the_fermi_level_percent": {"Co 3d": 76, "Fe 3d": 5, "Zn 3d": 2, "the rest": 18}, "states_at_the_fermi_level_per_eV_per_atom_of_its_element": {"Fe 3d": 0.18, "Co 3d": 0.96, "Zn 3d": 0.029}}, "ground_state": {"method": "r²SCAN", "program": "our DFT code", "energy_above_hull_meV_per_atom": 111, "magnetic_order": "antiferromagnetic", "kind_of_order_is_decided_in_this_method": false}, "notes_on_the_results": {"notes": ["Within 1.5 eV of the Fermi level the density of states, per eV and atom and averaged over about 0.1 eV, is highest (1.51) at −0.70 eV. Within 1.5 eV of the Fermi level it is lowest (0.34) at +0.60 eV.", "The remaining notes are on the crystal's structure and ground state.", "The magnetic order is undecided, since the lowest states are too close to rank with confidence."]}, "run_times": {"this_property": ["Our DFT code, r²SCAN single point with density of states (24 atoms, 324 k-points, 1,734-point k-mesh for the density of states, spin-polarised): 7.9 min on 16 vCPUs (AMD EPYC)."]}}